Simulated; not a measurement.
{"formula": "SmScO3", "space_group": "Pnma", "property": "relaxed structure and ground state", "method": {"name": "revPBE", "program": "our DFT code", "in_general": "The crystal is relaxed with density functional theory in our DFT code, a plane-wave PAW code, using revPBE, a GGA functional, with spin. DFT starts from a learned potential's guess (PET-MAD or PET-OMat) where that lies near the starting structure, and from the starting structure too where the guess goes far. A few collinear magnetic orders are tried wherever a moment survives, and the relaxation keeps the starting symmetry unless such an order lowers it. All this is at 0 K, for perfectly ordered crystals, without zero-point energy, spin–orbit coupling, a Hubbard U or long-range dispersion forces.", "caveats": ["Holding 4f in the core can leave false steps in formation energy against La and Lu, which keep it in the valence. We haven't measured them in revPBE. A frozen 4f shell overstates the lanthanides' contraction. In our r²SCAN tests against measured cells, insulators' volumes were typically 2% too large with Pr or Nd and 1 to 2% too small with Dy to Tm, against 0.5% too large with Y, La or Lu.", "Our PAW files hold the 4f electrons of Sm in the core, as those of a trivalent ion, so its 4f moments and levels are left out unless a method treats that shell by name."]}, "notes": ["Sm is calculated as trivalent, with its 4f electrons held in the core, so their moment and levels are left out. Its PAW file is pslibrary's, regenerated by Quantum ESPRESSO 7.5's atomic code with an added f projector that was set by agreement with VASP.", "Holding 4f in the core can leave false steps in formation energy against La and Lu, which keep it in the valence. We haven't measured them in revPBE. A frozen 4f shell overstates the lanthanides' contraction. In our r²SCAN tests against measured cells, insulators' volumes were typically 2% too large with Pr or Nd and 1 to 2% too small with Dy to Tm, against 0.5% too large with Y, La or Lu."], "values": {"volume_Å3_per_atom": 13.18, "density_g_per_cm3": 6.13, "formation_energy_eV_per_atom": -3.319, "band_gap_eV": 4.42, "least_direct_gap_eV": 4.42, "magnetic_order_without_4f_moments": "none"}, "structure": {"cell": {"a": 5.833, "b": 8.103, "c": 5.578}, "sites": [["Sm", "4c", 0.0583, 0.25, 0.4817], ["Sc", "4a", 0, 0, 0], ["O", "4c", 0.452, 0.25, 0.6188], ["O", "8d", 0.198, 0.5629, 0.6968]], "relaxed_in": "revPBE", "starting_structure": "a measured one from the Crystallography Open Database", "before_relaxation": {"space_group": "Pnma", "cell": {"a": 5.762, "b": 7.967, "c": 5.534}, "sites": [["Sm", "4c", 0.0569, 0.25, 0.4854], ["Sc", "4a", 0, 0, 0], ["O", "4c", 0.4512, 0.25, 0.6118], ["O", "8d", 0.1944, 0.5606, 0.6986]]}}, "measured": ["Measured at an unlisted temperature: a = 5.762 Å, b = 7.967 Å and c = 5.534 Å (Liferovich and Mitchell, Journal of Solid State Chemistry 177, 2188, 2004; COD 1532830). The relaxed volume is 3.8% larger. In the measured cell, the relaxed fractional coordinates put every atom within 0.04 Å of its measured place."], "notes_on_the_results": {"notes": ["Relaxed SmScO₃: space group Pnma, 20 atoms in the primitive cell, 13.18 Å³ per atom, 6.13 g/cm³", "Neighbours: Sm has 8 O at 2.31 to 2.92 Å [1 more O at 3.41 Å]. Sc has 6 O (2 at 2.11, 2 at 2.14 and 2 at 2.15 Å) [ScO₆ octahedron]. O1 has 2 Sc at 2.15 Å and 2 Sm at 2.31 and 2.42 Å. O2 has 2 Sc at 2.11 and 2.14 Å and 3 Sm (1 at 2.35, 1 at 2.62 and 1 at 2.92 Å). The shortest Sm–Sc distance is 3.28 Å and Sm–Sm 3.90 Å.", "Formation energy: −3.319 eV per atom, from rhombohedral Sm (space group R-3m), hcp Sc (space group P6_3/mmc, ferromagnetic in revPBE, unlike the real metal) and O₂ molecules.", "Magnetism: no moments survive from a start with parallel spins. Sm's 4f moment is left out, since its 4f electrons are held in the core.", "Band gap (revPBE): 4.42 eV, direct, at Γ."]}, "run_times": {"this_calculation": ["Our DFT code, revPBE single point, 2 runs (20 atoms): 10 s (36 k-points, spin-polarised) and 11 s (150 k-points) on 4 vCPUs (AMD EPYC).", "Our DFT code, revPBE relaxation (20 atoms, 36 k-points, 7 steps): 30 s on 4 vCPUs (AMD EPYC).", "Our DFT code, revPBE single point with band energies (20 atoms, 36 k-points, bands at 72 k-points): 8 s on 16 vCPUs (AMD EPYC).", "Our DFT code, revPBE single point with band energies (20 atoms, 36 k-points, bands at 4 k-points): 6 s on 4 vCPUs (AMD EPYC).", "Together these used 5.9 vCPU-minutes."]}}